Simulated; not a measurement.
{"formula": "Li2Co(SO4)2", "space_group": "P2_1/c", "property": "phonon spectrum", "method": {"name": "harmonic phonons by finite displacements in r²SCAN+U", "program": "The DFT code for the forces and phonopy 4.13 for the interpolation, with our own scripts for the force constants and sums", "known_error": "In our tests of r²SCAN on magnetic insulators, mostly with a U, the highest optical frequency at Γ, without any longitudinal shift, was typically 1% from the measured one and at worst 35% (17 crystals), and the entropy, which lacks the spins' part, up to 22% too low (4)."}, "notes": ["The force constants are from frozen waves at 8 distinct wavevectors, on a superlattice that is at least 9 Å across.", "The LO–TO splitting is from Born charges and ε∞ found by perturbation theory with PBEsol+U, on the crystal as relaxed in PBEsol+U, with a U of 3.32 eV on Co, so the longitudinal modes and the highest frequency are less sure than the rest.", "On a superlattice under 10 Å across the displacements may be off by 5% or more, since it has few of the long waves on which they rest.", "The sums over the modes are given whether or not the crystal survives to each temperature, and leave out anharmonicity, thermal expansion and the spins' part.", "An instability between the calculated wavevectors could be missed, as could a weak one to a uniform strain.", "The Debye temperature is that of a Debye spectrum with the same mean frequency, and can lie far from the usual one, which rests on the sound waves.", "The dispersion's lines are in the reciprocal axes of the conventional cell, and run from Γ up to the wave that doubles the primitive cell. A point with * is interpolated, which is least sure for the lowest branches, and can make a real mode imaginary. At ζ = 0 the longitudinal modes have their shift for that direction. On a superlattice under 10 Å across, a low mode with * can be off by half or more, as one was in our test of HfVGe.", "Wavevectors q are in the reciprocal axes of the conventional cell.", "The remaining notes are on the crystal's structure and ground state.", "In our tests on oxides, the gap in r²SCAN with a U missed measured ones by 0.5 eV on average, and was about as often too wide as too narrow.", "r²SCAN+U can choose the wrong magnetic order, or give one to a crystal that really has none."], "values": {"has_imaginary_modes": false, "highest_frequency_cm-1": 1250, "optical_frequencies_at_gamma_cm-1": [78, 117, 120, 122, 132, 133, 138, 143, 150, 152, 158, 158, 162, 177, 184, 185, 195, 198, 210, 212, 218, 226, 228, 241, 268, 277, 288, 322, 328, 331, 347, 373, 373, 375, 384, 429, 432, 459, 460, 461, 465, 467, 473, 481, 501, 503, 522, 605, 609, 610, 614, 628, 631, 634, 635, 651, 653, 657, 667, 1003, 1009, 1009, 1009, 1058, 1069, 1078, 1082, 1085, 1089, 1097, 1181, 1182, 1184, 1197, 1247], "frequencies_at_zone_boundary_cm-1": {"q = (1/2, 0, 0)": [54, 73, 114, 119, 120, 122, 128, 136, 142, 145, 146, 155, 163, 165, 174, 183, 184, 186, 194, 195, 205, 219, 225, 230, 237, 239, 241, 248, 253, 267, 326, 341, 345, 372, 373, 377, 396, 410, 422, 441, 453, 456, 461, 463, 472, 485, 493, 497, 497, 502, 606, 608, 611, 620, 622, 628, 638, 638, 643, 649, 659, 669, 1004, 1004, 1005, 1006, 1056, 1063, 1091, 1091, 1117, 1129, 1172, 1181, 1182, 1187, 1222, 1226], "q = (0, 1/2, 0)": [59, 59, 73, 73, 106, 106, 115, 115, 146, 146, 150, 150, 161, 161, 168, 168, 175, 175, 188, 188, 192, 192, 219, 219, 227, 227, 251, 251, 295, 295, 323, 323, 341, 341, 374, 374, 378, 378, 443, 443, 458, 458, 466, 466, 476, 476, 490, 490, 513, 513, 606, 606, 612, 612, 633, 633, 645, 645, 652, 652, 661, 661, 1007, 1007, 1010, 1010, 1070, 1070, 1073, 1073, 1092, 1092, 1166, 1166, 1197, 1197, 1232, 1232], "q = (0, 0, 1/2)": [60, 60, 78, 78, 106, 106, 123, 123, 131, 131, 145, 145, 154, 154, 164, 164, 171, 171, 188, 188, 198, 198, 217, 217, 237, 237, 255, 255, 290, 290, 324, 324, 345, 345, 378, 378, 398, 398, 429, 429, 457, 457, 467, 467, 475, 475, 489, 489, 512, 512, 607, 607, 611, 611, 629, 629, 642, 642, 655, 655, 662, 662, 1006, 1006, 1009, 1009, 1073, 1073, 1078, 1078, 1091, 1091, 1147, 1147, 1194, 1194, 1250, 1250], "q = (0, 1/2, 1/2)": [65, 65, 82, 82, 108, 108, 128, 128, 132, 132, 154, 154, 155, 155, 163, 163, 166, 166, 184, 184, 202, 202, 212, 212, 232, 232, 253, 253, 286, 286, 326, 326, 342, 342, 379, 379, 385, 385, 432, 432, 459, 459, 467, 467, 481, 481, 495, 495, 504, 504, 607, 607, 612, 612, 629, 629, 643, 643, 656, 656, 663, 663, 1008, 1008, 1009, 1009, 1075, 1075, 1085, 1085, 1090, 1090, 1144, 1144, 1199, 1199, 1241, 1241], "q = (1/2, 1/2, 0)": [80, 80, 99, 99, 116, 116, 129, 129, 145, 145, 152, 152, 162, 162, 180, 180, 185, 185, 212, 212, 219, 219, 225, 225, 232, 232, 241, 241, 260, 260, 332, 332, 362, 362, 376, 376, 402, 402, 424, 424, 449, 449, 465, 465, 472, 472, 498, 498, 508, 508, 608, 608, 613, 613, 628, 628, 635, 635, 652, 652, 662, 662, 1004, 1004, 1005, 1005, 1070, 1070, 1079, 1079, 1119, 1119, 1172, 1172, 1192, 1192, 1223, 1223], "q = (1/2, 0, 1/2)": [90, 90, 110, 110, 118, 118, 134, 134, 143, 143, 159, 159, 171, 171, 174, 174, 188, 188, 200, 200, 212, 212, 217, 217, 232, 232, 244, 244, 268, 268, 328, 328, 350, 350, 386, 386, 397, 397, 420, 420, 460, 460, 464, 464, 476, 476, 495, 495, 501, 501, 607, 607, 615, 615, 630, 630, 635, 635, 648, 648, 665, 665, 1003, 1003, 1007, 1007, 1075, 1075, 1080, 1080, 1124, 1124, 1173, 1173, 1194, 1194, 1218, 1218], "q = (1/2, 1/2, 1/2)": [96, 96, 102, 102, 115, 115, 126, 126, 150, 150, 160, 160, 169, 169, 176, 176, 189, 189, 192, 192, 213, 213, 228, 228, 237, 237, 242, 242, 265, 265, 333, 333, 345, 345, 388, 388, 394, 394, 419, 419, 454, 454, 459, 459, 473, 473, 503, 503, 503, 503, 609, 609, 612, 612, 628, 628, 635, 635, 657, 657, 658, 658, 1002, 1002, 1007, 1007, 1064, 1064, 1090, 1090, 1123, 1123, 1166, 1166, 1200, 1200, 1217, 1217]}, "dispersion_cm-1": {"(ζ, 0, 0)": {"ζ = 0": [0, 0, 0, 78, 117, 122, 122, 132, 135, 138, 143, 150, 152, 158, 158, 162, 177, 184, 185, 195, 198, 212, 218, 218, 226, 228, 247, 268, 285, 288, 322, 328, 331, 373, 373, 375, 384, 407, 429, 446, 459, 460, 461, 465, 467, 473, 481, 501, 503, 526, 605, 610, 613, 614, 628, 631, 634, 635, 652, 653, 657, 667, 1003, 1009, 1009, 1009, 1058, 1069, 1078, 1082, 1089, 1097, 1163, 1181, 1183, 1197, 1223, 1247], "ζ = 1/4*": [44, 66, 99, 112, 115, 125, 127, 128, 136, 138, 147, 154, 154, 167, 168, 173, 175, 183, 185, 193, 202, 204, 221, 224, 230, 236, 246, 257, 262, 271, 328, 337, 342, 371, 377, 383, 391, 402, 421, 442, 454, 460, 461, 467, 472, 476, 484, 490, 504, 514, 606, 609, 613, 614, 625, 632, 638, 638, 646, 654, 657, 669, 1003, 1006, 1007, 1009, 1058, 1078, 1083, 1092, 1097, 1109, 1167, 1175, 1183, 1192, 1226, 1236], "ζ = 1/2": [54, 73, 114, 119, 120, 122, 128, 136, 142, 145, 146, 155, 163, 165, 174, 183, 184, 186, 194, 195, 205, 219, 225, 230, 237, 239, 241, 248, 253, 267, 326, 341, 345, 372, 373, 377, 396, 410, 422, 441, 453, 456, 461, 463, 472, 485, 493, 497, 497, 502, 606, 608, 611, 620, 622, 628, 638, 638, 643, 649, 659, 669, 1004, 1004, 1005, 1006, 1056, 1063, 1091, 1091, 1117, 1129, 1172, 1181, 1182, 1187, 1222, 1226]}, "(0, ζ, 0)": {"ζ = 0": [0, 0, 0, 79, 117, 120, 122, 132, 133, 138, 145, 150, 152, 158, 162, 164, 181, 184, 191, 195, 198, 210, 212, 218, 226, 230, 241, 268, 277, 306, 322, 328, 331, 347, 373, 373, 375, 384, 432, 458, 459, 460, 461, 465, 467, 473, 481, 501, 511, 522, 605, 609, 610, 616, 631, 634, 635, 647, 651, 653, 657, 667, 1007, 1009, 1009, 1009, 1058, 1069, 1078, 1082, 1085, 1096, 1156, 1181, 1184, 1197, 1217, 1247], "ζ = 1/4*": [32, 38, 56, 76, 108, 113, 117, 128, 141, 142, 147, 154, 155, 160, 162, 168, 179, 180, 185, 196, 196, 202, 208, 221, 227, 234, 238, 262, 285, 303, 322, 326, 334, 346, 373, 374, 375, 382, 435, 453, 458, 460, 463, 467, 469, 478, 482, 498, 510, 519, 605, 608, 611, 615, 632, 633, 641, 646, 651, 653, 658, 665, 1007, 1008, 1010, 1010, 1062, 1070, 1076, 1078, 1088, 1095, 1159, 1174, 1192, 1198, 1222, 1243], "ζ = 1/2": [59, 59, 73, 73, 106, 106, 115, 115, 146, 146, 150, 150, 161, 161, 168, 168, 175, 175, 188, 188, 192, 192, 219, 219, 227, 227, 251, 251, 295, 295, 323, 323, 341, 341, 374, 374, 378, 378, 443, 443, 458, 458, 466, 466, 476, 476, 490, 490, 513, 513, 606, 606, 612, 612, 633, 633, 645, 645, 652, 652, 661, 661, 1007, 1007, 1010, 1010, 1070, 1070, 1073, 1073, 1092, 1092, 1166, 1166, 1197, 1197, 1232, 1232]}, "(0, 0, ζ)": {"ζ = 0": [0, 0, 0, 78, 117, 121, 122, 132, 135, 139, 143, 150, 152, 158, 158, 162, 177, 185, 189, 195, 198, 212, 216, 218, 226, 228, 241, 268, 288, 296, 322, 328, 331, 350, 373, 375, 384, 408, 429, 441, 459, 460, 461, 465, 471, 473, 481, 501, 503, 522, 605, 609, 610, 614, 628, 631, 635, 649, 652, 653, 657, 667, 1003, 1009, 1009, 1009, 1058, 1069, 1082, 1084, 1089, 1097, 1128, 1181, 1183, 1197, 1242, 1247], "ζ = 1/4*": [33, 41, 58, 75, 104, 120, 122, 125, 136, 137, 146, 149, 153, 161, 163, 165, 167, 173, 186, 190, 198, 208, 212, 222, 234, 235, 241, 266, 288, 294, 324, 325, 338, 349, 375, 377, 389, 406, 428, 436, 457, 459, 464, 468, 469, 477, 481, 497, 505, 520, 605, 609, 610, 613, 628, 631, 638, 646, 653, 656, 657, 666, 1004, 1008, 1009, 1009, 1064, 1071, 1080, 1086, 1086, 1095, 1134, 1166, 1190, 1196, 1245, 1249], "ζ = 1/2": [60, 60, 78, 78, 106, 106, 123, 123, 131, 131, 145, 145, 154, 154, 164, 164, 171, 171, 188, 188, 198, 198, 217, 217, 237, 237, 255, 255, 290, 290, 324, 324, 345, 345, 378, 378, 398, 398, 429, 429, 457, 457, 467, 467, 475, 475, 489, 489, 512, 512, 607, 607, 611, 611, 629, 629, 642, 642, 655, 655, 662, 662, 1006, 1006, 1009, 1009, 1073, 1073, 1078, 1078, 1091, 1091, 1147, 1147, 1194, 1194, 1250, 1250]}}, "density_of_states": {"bin_width_cm-1": 100, "percent_of_modes": [4, 22, 12, 10, 13, 3, 15, 0, 0, 0, 11, 7, 3]}, "mean_frequency_cm-1": 501, "mean_frequency_by_element_cm-1": {"Li": 391, "Co": 190, "S": 694, "O": 519}, "debye_temperature_of_the_mean_frequency_K": 960, "widest_gap_cm-1": 330, "branch_groups": [{"branches": 30, "range_cm-1": [0, 306], "kinetic_energy_percent": {"O": 64, "Co": 19, "S": 13}}, {"branches": 20, "range_cm-1": [322, 527], "kinetic_energy_percent": {"Li": 51, "O": 47}}, {"branches": 12, "range_cm-1": [604, 670], "kinetic_energy_percent": {"O": 74, "S": 21}}, {"branches": 4, "range_cm-1": [1000, 1010], "kinetic_energy_percent": {"O": 96}}, {"branches": 12, "range_cm-1": [1056, 1250], "kinetic_energy_percent": {"O": 57, "S": 43}}], "zero_point_energy_meV_per_atom": 93.1, "vibrational_free_energy_meV_per_atom": {"50 K": 93, "100 K": 92, "200 K": 84, "298 K": 71, "600 K": -2, "1000 K": -149}, "vibrational_entropy_J_per_K_mol_atoms": {"50 K": 0.9, "100 K": 3.9, "200 K": 10.4, "298 K": 16.1, "600 K": 29.4, "1000 K": 40.9}, "isochoric_heat_capacity_J_per_K_mol_atoms": {"50 K": 2.3, "100 K": 6.5, "200 K": 12.4, "298 K": 16.1, "600 K": 21.4, "1000 K": 23.5}, "isochoric_specific_heat_at_298_K_J_per_g_K": 0.791, "mean_on_site_force_constant_N_per_m": {"Li": 68, "Co": 156, "S": 1260, "O": 373}, "rms_displacement_along_one_axis_at_298_K_Å": {"Li": 0.12, "Co": 0.087, "S": 0.081, "O": 0.106}, "rms_displacement_along_one_axis_at_0_K_Å": {"Li": 0.085, "Co": 0.043, "S": 0.042, "O": 0.061}, "rms_displacement_by_axis_at_298_K_Å": {"Li": {"a": 0.125, "b": 0.109, "c": 0.12}, "Co": {"a": 0.088, "b": 0.081, "c": 0.091}, "S": {"a": 0.079, "b": 0.079, "c": 0.085}, "O": {"a": 0.108, "b": 0.1, "c": 0.109}}}, "structure": {"cell": {"a": 4.969, "b": 8.075, "c": 8.767, "beta": 121.43}, "sites": [["Li", "4e", 0.0057, 0.1342, 0.6008], ["Co", "2a", 0, 0, 0], ["S", "4e", 0.3377, 0.6966, 0.3022], ["O", "4e", 0.184, 0.5809, 0.1523], ["O", "4e", 0.2035, 0.6339, 0.7463], ["O", "4e", 0.2866, 0.6486, 0.4484], ["O", "4e", 0.318, 0.1997, 0.1267]], "relaxed_in": "r²SCAN+U (U = 2.3 eV on Co)", "starting_structure": "a calculated one from the Materials Project"}, "ground_state": {"method": "r²SCAN+U", "program": "dft", "energy_above_hull_meV_per_atom": 0, "magnetic_order": "antiferromagnetic"}, "notes_on_the_results": {"notes": ["The optical frequencies at Γ are without the shift of the longitudinal modes, which takes none above the highest.", "The zone's boundary is listed only where a wave doubles the cell. The softest mode there has 56% of its kinetic energy on O, 22% on S and 16% on Co, and moves the atoms mostly along c. O moves furthest.", "The forces are those of its calculated antiferromagnetic order at 0 K."]}, "run_times": {"this_property": ["r²SCAN+U single point, 186 runs (spin-polarised): from 12 s (26 atoms, 32 k-points) to 1.7 min (52 atoms, 16 k-points) on 16 vCPUs, summing to 2.2 h.", "PBEsol+U single point, 3 runs (26 atoms, spin-polarised): from 10 s (45 k-points) to 27 s (144 k-points) on 16 vCPUs (AMD EPYC), summing to 49 s.", "PBEsol+U search for the lowest filling of the orbitals (26 atoms, 12 k-points, spin-polarised, light settings): 49 s on 4 vCPUs (AMD EPYC).", "PBEsol+U relaxation (26 atoms, 45 k-points, spin-polarised, 6 steps): 12 s on 16 vCPUs (AMD EPYC).", "PBEsol+U single point with band energies, 2 runs (26 atoms, 144 k-points, spin-polarised): 31 s (bands at 45 k-points) and 48 s (bands at 125 k-points) on 16 vCPUs (AMD EPYC).", "PBEsol+U DFPT permittivity and Born charges with their ground state (26 atoms, 45 k-points, further k-points of its own for the field's response, spin-polarised): 2.8 min on 16 vCPUs (AMD EPYC).", "phonopy, phonon spectrum and thermal properties from given force constants (26 atoms): 25 s on 4 vCPUs (Intel Xeon).", "phonopy, phonon density of states from given force constants (26 atoms): 8 s on 4 vCPUs (Intel Xeon).", "phonopy, phonon dispersion from given force constants (26 atoms): 2 s on 4 vCPUs (Intel Xeon).", "Together these used 37 vCPU-hours."]}}